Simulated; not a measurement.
{"formula": "WFe2Pt", "space_group": "I-4m2", "property": "Bader charges", "method": {"name": "r²SCAN, with Bader's analysis of the density", "program": "our DFT code", "known_error": "In our tests on over 100 crystals, our DFT code's and VASP's mean charges of an element differed by 0.01 e in the median, and by about 0.3 e at most, in perchlorates, where our DFT code's match a calculation with all the electrons."}, "notes": ["A Bader charge is not an oxidation state: in a salt it's usually smaller, and in an alloy it also counts how the atoms share the space.", "Our own script averages the atoms' charges, and gives any maximum of the density on a bond between two like atoms of a non-metal or metalloid to those atoms.", "Electrons between the atoms, as in an electride, count as an atom's unless the density has a maximum there.", "The values leave out spin–orbit coupling.", "The remaining notes are on the crystal's structure and ground state.", "r²SCAN puts the magnetic metals Cr, Fe and Co too low in energy beside many of their compounds, so one that has been made can seem unstable, most of all where that element is among its competing phases.", "r²SCAN can give a metal moments that are too large, or that the real one lacks, and can choose the wrong order."], "values": {"mean_charges_e": {"W": 0.73, "Fe": 0.26, "Pt": -1.26}, "mean_basin_volumes_Å3": {"W": 14.3, "Fe": 10.7, "Pt": 18.2}}, "structure": {"cell": {"a": 3.723, "c": 7.785}, "sites": [["W", "2a", 0, 0, 0], ["Fe", "2b", 0, 0, 0.5], ["Fe", "2c", 0, 0.5, 0.25], ["Pt", "2d", 0, 0.5, 0.75]], "relaxed_in": "r²SCAN", "starting_structure": "a calculated one from the Alexandria database"}, "ground_state": {"method": "r²SCAN", "program": "our DFT code", "energy_above_hull_meV_per_atom": 166, "magnetic_order": "ferrimagnetic"}, "run_times": {"this_property": ["Our DFT code, r²SCAN single point with Bader charges (4 atoms, 3,888 k-points, spin-polarised): 2.1 min on 4 vCPUs (AMD EPYC)."]}}